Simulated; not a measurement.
{"formula": "SrIn2SnO6", "space_group": "R-3", "property": "electronic permittivity and Born charges", "method": {"name": "HSE06 perturbation theory, with the ions held, on the structure from r²SCAN", "program": "dft", "known_error": "In our tests of HSE06 on 19 crystals without moments, the electronic permittivity was typically 2% from the measured one, and at worst 35% too low."}, "notes": ["The indices and the reflectance, at normal incidence, hold well below the gap and above the vibrations, and the polarisability is by Clausius and Mossotti's relation. A single permittivity is a mean over directions, and the single index and the reflectance follow from the mean electronic permittivity. The principal indices are listed lowest first, and the birefringence is their spread.", "Tensors have x along a and y in the plane of a and b, and a Born tensor is that of the atom at its site's listed position, with a row for each direction of the field.", "The structure's stability wasn't tested in HSE06.", "The values leave out spin–orbit coupling.", "The remaining notes are on the crystal's structure and ground state.", "The gap in r²SCAN is typically 20 to 30% too narrow, by our tests."], "structure": {"cell": {"a": 5.532, "c": 17.629}, "sites": [["Sr", "3a", 0, 0, 0], ["In", "6c", 0, 0, 0.1859], ["Sn", "3b", 0, 0, 0.5], ["O", "18f", 0.0019, 0.3608, 0.7713]], "relaxed_in": "r²SCAN", "starting_structure": "a calculated one from the Open Quantum Materials Database"}, "values": {"electronic_permittivity": 3.28, "refractive_index": 1.81, "principal_refractive_indices": [1.666, 1.878, 1.878], "birefringence": 0.212, "reflectance_below_the_gap": 0.083, "electronic_polarisability_Å3_per_formula_unit": 16.0, "electronic_permittivity_tensor": [[3.53, 0, 0], [0, 3.53, 0], [0, 0, 2.77]], "born_charges_e": [{"site": "Sr", "mean": 2.61, "tensor": [[2.12, 0, 0], [0, 2.12, 0], [0, 0, 3.58]]}, {"site": "In", "mean": 2.96, "tensor": [[3.53, -0.06, 0], [0.06, 3.53, 0], [0, 0, 1.82]]}, {"site": "Sn", "mean": 3.72, "tensor": [[4.44, 0.15, 0], [-0.15, 4.44, 0], [0, 0, 2.27]]}, {"site": "O", "mean": -2.04, "tensor": [[-2.3, -0.07, 0.22], [-0.06, -2.24, 0.1], [0.19, 0.22, -1.58]]}]}, "ground_state": {"method": "r²SCAN", "program": "dft", "energy_above_hull_meV_per_atom": 68, "magnetic_order": "none"}, "run_times": {"this_property": ["HSE06 single point (10 atoms, 25 k-points): 6 s on 16 vCPUs (AMD EPYC).", "HSE06 DFPT permittivity and Born charges with their ground state (10 atoms, 25 k-points, further k-points of its own for the field's response): 30 s on 16 vCPUs (AMD EPYC).", "Together these used 9.6 vCPU-minutes."]}}